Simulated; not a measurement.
{"formula": "K2MnVBr6", "space_group": "P2_1/c", "property": "refractive index and optical absorption", "method": {"name": "r²SCAN+U+rVV10 by independent particles, moved to HSE06's gap, without excitons, local fields, phonons or spin–orbit coupling", "program": "dft", "known_error": "We have no test on magnets, and in our tests on 54 other crystals with direct gaps over 1.2 eV, it missed the refractive index measured below the gap by 3% on average."}, "notes": ["In a magnet one shift for all transitions is crude, and those within an ion's own shell, which colour many such crystals, are missing.", "The onsets share the error of HSE06's gap. In our tests on 44 magnetic insulators of 3d metals, HSE06 missed the measured gap, mostly an edge of absorption, by 0.7 eV on average, and was usually too wide.", "The remaining notes are on the crystal's structure and ground state.", "In our tests on five chlorides and bromides, the gap in r²SCAN with a U was up to 1.5 eV too narrow.", "r²SCAN+U+rVV10 can choose the wrong magnetic order, or give one to a crystal that really has none."], "values": {"refractive_index_at_long_wavelengths": 1.85, "electronic_permittivity": 3.43, "refractive_index_at_589_nm": 1.89, "birefringence_at_long_wavelengths": 0.005, "birefringence_at_589_nm": 0.005, "abbe_number": 29, "onset_of_direct_absorption_at_1_per_μm_eV": 3.75, "onset_above_band_gap_eV": 0.32, "onset_of_direct_absorption_at_10_per_μm_eV": 5.09, "direct_absorption_at_589_nm_per_μm": 0, "efficiency_of_an_ideal_solar_cell_0.5_μm_thick_by_direct_absorption_percent": 0.4}, "structure": {"cell": {"a": 7.202, "b": 7.484, "c": 12.653, "beta": 124.64}, "sites": [["K", "4e", 0.2751, 0.0736, 0.7502], ["Mn", "2a", 0, 0, 0], ["V", "2d", 0.5, 0, 0.5], ["Br", "4e", 0.1679, 0.0062, 0.2511], ["Br", "4e", 0.2371, 0.6975, 0.0401], ["Br", "4e", 0.3458, 0.2002, 0.0399]], "relaxed_in": "r²SCAN+U+rVV10 (U = 1.7 eV on Mn and 1 eV on V)", "starting_structure": "a calculated one from the Alexandria database"}, "ground_state": {"method": "r²SCAN+U+rVV10", "program": "dft", "energy_above_hull_meV_per_atom": 32, "magnetic_order": "ferromagnetic"}, "notes_on_the_results": {"notes": ["Every transition is moved up by 0.95 eV, which makes the least direct gap 3.43 eV, as in HSE06. That is also its band gap.", "The transition across r²SCAN+U+rVV10's least direct gap, at Γ, is forbidden or nearly so: its Kane energy 2|p|²/m is under 0.01 eV. The first transition at that point whose mean Kane energy is 1 eV or more lies 2.01 eV higher.", "Direct absorption that is under 1 per μm, but can still matter in a thick piece, begins at the least direct gap of 3.43 eV.", "The polarisations' onsets lie close together: their spread, from where one reaches 1 per μm to where all do, is 0.03 eV.", "Up to 10 eV, the mean ε₂, smoothed by 0.1 eV, has peaks of 0.21 at 4.3 eV and 2.9 at 6.0 eV."]}, "run_times": {"this_property": ["HSE06 single point with band energies (20 atoms, 18 k-points, bands at 6 k-points, spin-polarised): 75 s on 32 vCPUs (Intel Xeon).", "r²SCAN+U+rVV10 single point with independent-particle optics (20 atoms, 128 k-points, 216 bands, k·p interpolation between the k-points, spin-polarised): 3.8 min on 16 vCPUs (Intel Xeon).", "r²SCAN+U+rVV10 single point with independent-particle optics (20 atoms, 128 k-points, 1 k-point for the optics, 57 empty bands, spin-polarised): 1.9 min on 16 vCPUs (Intel Xeon).", "Together these used 2.2 vCPU-hours."]}}